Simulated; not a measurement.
{"formula": "Ag3BiSe3", "space_group": "R3c", "property": "spin–orbit splittings at the band edges", "method": {"name": "r²SCAN with spin–orbit coupling", "program": "dft", "known_error": "In our tests on 11 semiconductors with no atom heavier than tellurium, r²SCAN's split-off energies were typically 5% under the measured ones (in Carrier and Wei, arXiv:cond-mat/0403409), while its gaps are usually too narrow, and its spin splittings have had only one test against measurement (Sakano et al., arXiv:1205.3005)."}, "notes": ["The bands, and so the gap, were made self-consistent with spin–orbit coupling, with no atom moved.", "Coordinates of k are in the reciprocal axes of the conventional cell.", "The remaining notes are on the crystal's structure and ground state.", "r²SCAN+rVV10 puts Cu's and Ag's filled d levels too high, so such a compound's gap is typically 0.6 to 1.1 eV too narrow, and can close.", "With spin–orbit coupling a gap in r²SCAN+rVV10 is usually too narrow, so it needn't be nearer the real one than the gap without."], "caution": "Some of these results are doubtful; see the notes after them.", "structure": {"cell": {"a": 11.774, "c": 8.393}, "sites": [["Ag", "18b", 0.029, 0.3995, 0], ["Bi", "6a", 0, 0, 0.1716], ["Se", "18b", 0.2065, 0.4448, 0.6548]], "relaxed_in": "r²SCAN+rVV10", "starting_structure": "a calculated one, made by putting other elements into a structure from the Materials Project or the Crystallography Open Database and relaxing it with the learned potential PET-OMat"}, "values": {"r²SCAN_gap_without_the_coupling_eV": 0.66, "r²SCAN_gap_with_the_coupling_eV": 0.33, "valence_top_at": "near k = (0.01, 0.01, 0)", "conduction_bottom_at": "near k = (0.54, 0, 0.1)", "valence_spin_splitting_meV": 5, "valence_spin_splitting_coefficient_α_eV_Å": 0.24, "conduction_spin_splitting_meV": 400}, "ground_state": {"method": "r²SCAN+rVV10", "program": "dft", "energy_above_hull_meV_per_atom": 46, "magnetic_order": "none"}, "notes_on_the_results": {"notes": ["In so narrow a gap the coupling may have inverted the bands, which this calculation doesn't check.", "r²SCAN's gap with the coupling, 0.33 eV, is well under HSE06's with spin–orbit coupling, 0.70, which can make the spin splittings many times too large.", "Without the coupling, neither edge is a threefold level that lies clear of the other bands, so no split-off energy is given.", "Spins at the valence edge: the band's two branches lie 5.3 meV apart. The edge lies 0.011 Å⁻¹ from Γ, where time reversal makes them meet, and 1.0 meV higher than the band there. Near Γ they part by 2αk, with a linear coefficient α of 0.24 eV Å across [0 0 1] and next to nothing along it. The spins circle round the point at right angles to k, in Rashba's pattern. Their component along any one axis makes up at most 50% of their squared length, with each direction of k weighted by its splitting squared. Rashba's pattern makes up 100% of the spins' squared length, with the same weights.", "Spins at the conduction edge: the band's two branches lie 400 meV apart. The edge is a valley away from the k-points at which time reversal makes them meet, so it has no linear coefficient. Of such points the band comes nearest to the edge at the zone-boundary point k = (0.5, 0.5, 0), 235 meV higher, near which its branches part by 2αk, with α of 1.49 eV Å along [1 1 0], 0.19 along [2 −2 1], and next to nothing at right angles to both."]}, "run_times": {"this_property": ["r²SCAN single point (14 atoms, 3×3×3 k-mesh): 6 s on 4 vCPUs (AMD EPYC 9R05).", "r²SCAN single point (14 atoms, 5×5×5 k-mesh): 7 s on 16 vCPUs (AMD EPYC).", "r²SCAN single point with band energies, 2 runs (14 atoms, 80 k-points): 56 s (bands at 26 k-points) and 68 s (bands at 61 k-points) on 4 vCPUs (Intel Xeon).", "r²SCAN single point with band energies (14 atoms, 80 k-points, bands at 34 k-points): 27 s on 16 vCPUs (Intel Xeon).", "r²SCAN+SOC single point with band energies (14 atoms, 54 k-points, with a search for the band edges over many further k-points): 5 s on one H100 GPU.", "Together these used 18 vCPU-minutes and 5 s of an H100."]}}